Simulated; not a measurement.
{"material": "amorphous SiO₂/largely crystalline HfO₂ with an oxide layer of 75% Ti and 25% Tb", "family": "dipole layers between amorphous silica and largely crystalline hafnia", "design": {"dopant": "Tb", "codopant": "Ti", "share": 75}, "added_cations_1e14_per_cm2": {"Tb": 1.81, "Ti": 5.44}, "method": "Learned potentials made this structure. NEP89 quenched the two films, and PET-MAD relaxed them, and then, with every mass set to 25 u, melted the middle of the stack at 5000 K, held it at 3200 K for 4.5 ps, cooled it to 1400 K in 9 ps and then to 100 K, and relaxed it. r²SCAN in our DFT code at 500 eV (PAW, Γ point, dipole correction) then relaxed it for up to 12 steps, towards 0.12 eV/Å. Atoms tagged 0 stayed where the potentials put them, and those tagged 2 moved as one body. The undoped stacks' and crystalline oxides' values were calculated beforehand in our DFT code, with the same PAW files. A threshold shift is the vacuum step of a blank, which is the same stack with a layer of HfO₂, less this stack's. The learned potential is poor for open 4f shells, so it melted Y in place of Tb, and only the DFT relaxation tells the two apart. There Tb is trivalent, with its 4f electrons held in the core, so their levels are left out of the gap.", "check_against_measurements": "This method missed its check: for six elements, differences between mean shifts were 0.32 V off, where 0.25 was allowed and predicting no change gives 0.44. That supports a large change's direction, and not its size. The other quantities are unchecked. No measured shift was compared for Tb. Measured with Ti alone, in other stacks: about +0.25 V for 1 nm of its oxide (Maeng et al., Applied Physics Letters 96, 082905, 2010).", "limits": "There is no silicon channel, gate metal or fixed charge, and the layer was put at the interface by hand. The potentials have no explicit long-range electrostatics. PET-MAD's energies favour large dipoles more than r²SCAN's do, so it probably exaggerates differences between layers. The slab's free faces can set its gap. The melt's height is fixed by an assumed volume for each oxide, which the added thickness mostly repeats.", "note": "This is one small glass. Its step scatters from glass to glass by 0.6 to 1.2 V, depending on the layer, so only the mean of many is a prediction. A state's shares are as our DFT code divides it among the atoms, and another division would give other shares.", "caution": "Some of these results are doubtful; see the notes after them.", "zero_of_the_shifts": "The blank only adds HfO₂ to HfO₂, which should shift nothing, yet its vacuum step lies 0.26 ± 0.05 V from that of the stack with no layer, for an unknown cause. So the zero of these shifts is unsure by about that much, and those from the blank were mostly more negative than the measured ones. This layer's mean shift is negative from the blank and positive from the stack with no layer, so the calculation doesn't show which way it moves a threshold.", "threshold_shift_of_all_cells_V": {"mean": -0.127, "standard_error": 0.06, "cells": 128, "mean_from_the_stack_with_no_layer": 0.138}, "r2SCAN": {"vacuum_step_hafnia_less_silica_eV": 0.351, "slab_gap_eV": 2.12, "highest_filled_state_shares": {"O": 0.96, "Si": 0.0, "Hf": 0.04, "Ti": 0.0, "Tb": 0.0}, "lowest_empty_state_shares": {"O": 0.19, "Si": 0.01, "Hf": 0.01, "Ti": 0.79, "Tb": 0.0}, "threshold_shift_V": -0.898, "largest_force_left_eV_per_angstrom": 0.102, "dopants": {"Tb": {"effective_coordination_number": 6.14, "oxygen_bond_angstrom": 2.335, "share_of_its_oxygens_on_Si": 0.08, "share_of_its_oxygens_on_Hf": 0.83}, "Ti": {"effective_coordination_number": 4.11, "oxygen_bond_angstrom": 1.845, "share_of_its_oxygens_on_Si": 0.26, "share_of_its_oxygens_on_Hf": 0.61}}, "Si_O_Si_bridges": 45, "oxygens_on_one_Si": 6, "O_O_bonds": 0}, "structure_from_the_learned_potentials": {"cell_angstrom": [10.5, 10.5, 29.0], "elements": "O O Si Si O O O O O Si O O O Si Si Si O O Si O Si O O Si O Si O Si O O O O O O O Si Si O Si O Si Si Si O O O Si Si O Si O O O O Si O O Si O O O O O O Si O O O O O Si O Hf O O O O Hf Hf Hf O O O O O Hf O Hf O Hf O O O O Hf Hf O O Hf O O O Hf Hf Hf O O O O Hf O O Hf O O Hf Hf O O O O O O O O Hf O Hf O O O O Hf O O O Hf Hf O Hf O O Hf O O O O Ti O O Tb O O O O O O O O O Ti Tb Ti O Ti Ti Ti", "tags": "01011100010100111110101100111011011000000010000101000001101110110101001122121222111121212111222212121112122211222112112212211112111212212221121211111111111111111111111", "positions_angstrom": [[4.548, 9.423, 6.226], [9.96, 3.611, 9.176], [1.286, 8.733, 8.835], [0.602, 2.566, 9.7], [6.503, 4.623, 17.82], [3.556, 0.737, 10.219], [8.358, 1.677, 8.396], [8.595, 7.397, 7.689], [8.01, 4.345, 7.501], [4.348, 7.255, 9.969], [7.079, 8.586, 5.736], [10.472, 2.077, 11.117], [4.397, 6.359, 8.613], [4.321, 5.8, 7.116], [4.92, 10.376, 10.406], [3.579, 0.598, 12.99], [8.91, 8.625, 10.033], [9.038, 4.668, 12.398], [9.622, 5.971, 11.599], [0.946, 1.65, 8.378], [9.367, 7.34, 9.121], [2.76, 8.645, 8.147], [6.1, 0.823, 9.745], [5.059, 3.012, 12.059], [8.089, 6.135, 5.51], [7.242, 4.876, 6.157], [7.493, 9.56, 12.089], [3.478, 2.305, 9.779], [6.45, 2.199, 12.125], [6.336, 0.711, 5.254], [4.847, 8.835, 9.903], [2.814, 7.126, 10.489], [6.229, 2.314, 7.293], [3.791, 2.281, 16.037], [3.284, 6.154, 12.844], [0.662, 1.818, 6.767], [0.393, 9.435, 6.16], [3.767, 2.085, 8.228], [6.037, 2.273, 5.696], [2.039, 2.406, 6.191], [8.977, 3.139, 7.965], [6.831, 1.205, 8.294], [1.187, 9.587, 11.83], [0.237, 0.528, 5.861], [6.647, 10.227, 7.673], [4.456, 2.57, 5.555], [3.451, 2.866, 6.81], [8.852, 8.823, 11.663], [1.895, 8.942, 5.718], [2.104, 6.789, 11.919], [9.952, 2.892, 6.682], [6.951, 3.549, 5.184], [3.434, 4.455, 7.093], [9.718, 8.455, 5.567], [8.378, 7.651, 6.102], [4.613, 3.197, 10.506], [2.091, 3.081, 10.086], [3.227, 8.516, 6.573], [2.133, 0.255, 12.377], [0.765, 5.889, 11.708], [3.883, 2.183, 12.821], [3.613, 6.975, 6.246], [5.244, 4.432, 12.745], [5.262, 6.572, 11.129], [6.135, 9.835, 6.176], [9.072, 6.038, 10.062], [0.512, 7.299, 9.012], [10.109, 9.766, 12.144], [0.296, 9.447, 7.773], [5.799, 5.492, 6.55], [4.906, 5.999, 12.612], [1.349, 9.531, 10.219], [1.539, 10.495, 22.286], [5.373, 8.749, 21.807], [6.838, 6.896, 20.15], [0.17, 10.498, 23.759], [7.349, 4.202, 15.216], [9.376, 1.744, 23.386], [1.538, 6.995, 22.285], [9.376, 8.743, 23.389], [8.168, 1.967, 18.703], [10.474, 9.162, 17.078], [1.032, 6.452, 17.832], [8.458, 6.527, 15.282], [5.419, 6.998, 23.765], [9.501, 4.802, 14.985], [8.23, 10.494, 23.814], [5.769, 5.268, 19.621], [2.65, 1.745, 22.002], [7.846, 3.16, 17.061], [4.086, 1.007, 19.306], [5.537, 8.662, 18.752], [0.171, 6.998, 23.759], [8.23, 3.495, 23.813], [4.123, 8.743, 23.39], [6.787, 6.995, 22.291], [6.243, 0.697, 14.594], [0.123, 5.25, 21.802], [8.607, 8.246, 16.462], [7.898, 1.745, 22.003], [1.673, 3.587, 20.016], [6.761, 0.02, 20.172], [4.535, 3.854, 17.044], [1.538, 3.495, 22.285], [7.567, 8.725, 19.403], [8.23, 6.994, 23.816], [5.419, 10.497, 23.764], [7.899, 5.246, 22.002], [0.704, 5.832, 14.947], [6.038, 1.718, 19.462], [7.901, 8.744, 22.003], [5.419, 3.497, 23.765], [4.122, 5.244, 23.391], [6.565, 3.498, 20.213], [0.97, 1.176, 17.991], [4.123, 1.744, 23.392], [4.659, 7.795, 17.183], [5.906, 2.073, 17.335], [0.124, 8.749, 21.802], [5.372, 5.25, 21.808], [1.61, 6.955, 20.169], [0.17, 3.496, 23.758], [2.978, 3.496, 23.813], [9.529, 9.726, 19.565], [1.67, 8.213, 12.545], [9.475, 0.552, 18.064], [8.986, 7.514, 18.416], [6.788, 10.494, 22.292], [6.502, 7.562, 16.411], [4.145, 6.418, 18.783], [4.85, 5.601, 16.023], [2.978, 10.494, 23.814], [2.342, 5.322, 19.148], [0.123, 1.75, 21.8], [2.652, 8.745, 21.999], [1.788, 10.446, 20.26], [9.375, 5.245, 23.387], [6.787, 3.495, 22.291], [5.372, 1.75, 21.807], [2.183, 1.686, 19.47], [3.637, 0.114, 14.505], [2.977, 6.994, 23.812], [0.45, 8.258, 18.984], [2.65, 5.245, 22.001], [2.88, 7.64, 16.002], [4.367, 9.87, 16.764], [4.92, 10.408, 12.108], [9.532, 0.583, 14.727], [5.885, 6.657, 13.713], [8.752, 9.484, 14.892], [3.784, 9.294, 19.944], [9.516, 4.172, 16.797], [0.718, 0.313, 14.886], [2.379, 8.839, 18.332], [4.156, 3.884, 19.032], [2.593, 4.64, 17.129], [9.085, 7.336, 12.309], [8.879, 1.494, 16.228], [8.591, 1.324, 13.156], [10.281, 3.049, 14.018], [1.872, 6.131, 16.253], [2.045, 9.837, 16.301], [9.499, 2.809, 12.492], [7.812, 9.744, 17.604], [6.85, 0.589, 12.933], [6.541, 5.972, 15.279], [4.899, 0.854, 15.893]]}, "structure_after_r2SCAN": {"cell_angstrom": [10.5, 10.5, 29.0], "elements": "O O Si Si O O O O O Si O O O Si Si Si O O Si O Si O O Si O Si O Si O O O O O O O Si Si O Si O Si Si Si O O O Si Si O Si O O O O Si O O Si O O O O O O Si O O O O O Si O Hf O O O O Hf Hf Hf O O O O O Hf O Hf O Hf O O O O Hf Hf O O Hf O O O Hf Hf Hf O O O O Hf O O Hf O O Hf Hf O O O O O O O O Hf O Hf O O O O Hf O O O Hf Hf O Hf O O Hf O O O O Ti O O Tb O O O O O O O O O Ti Tb Ti O Ti Ti Ti", "tags": "01011100010100111110101100111011011000000010000101000001101110110101001122121222111121212111222212121112122211222112112212211112111212212221121211111111111111111111111", "positions_angstrom": [[4.548, 9.423, 6.226], [9.968, 3.599, 9.174], [1.286, 8.733, 8.835], [0.611, 2.552, 9.702], [6.718, 4.457, 17.822], [3.575, 0.71, 10.198], [8.358, 1.677, 8.396], [8.595, 7.397, 7.689], [8.01, 4.345, 7.501], [4.38, 7.242, 9.978], [7.079, 8.586, 5.736], [10.487, 2.007, 11.089], [4.397, 6.359, 8.613], [4.321, 5.8, 7.116], [4.943, 10.36, 10.405], [3.662, 0.551, 13.022], [8.936, 8.615, 10.032], [9.099, 4.622, 12.35], [9.676, 5.939, 11.584], [0.946, 1.65, 8.378], [9.37, 7.329, 9.126], [2.76, 8.645, 8.147], [6.12, 0.816, 9.744], [5.117, 2.974, 12.06], [8.089, 6.135, 5.51], [7.242, 4.876, 6.157], [7.546, 9.514, 12.082], [3.489, 2.282, 9.788], [6.526, 2.19, 12.112], [6.336, 0.711, 5.254], [4.874, 8.822, 9.888], [2.85, 7.117, 10.494], [6.229, 2.314, 7.293], [3.967, 2.126, 16.096], [3.353, 6.139, 12.839], [0.662, 1.818, 6.767], [0.393, 9.435, 6.16], [3.767, 2.085, 8.228], [6.037, 2.273, 5.696], [2.039, 2.406, 6.191], [8.977, 3.139, 7.965], [6.831, 1.205, 8.294], [1.247, 9.565, 11.84], [0.237, 0.528, 5.861], [6.647, 10.227, 7.673], [4.456, 2.57, 5.555], [3.451, 2.866, 6.81], [8.914, 8.797, 11.666], [1.895, 8.942, 5.718], [2.157, 6.761, 11.927], [9.952, 2.892, 6.682], [6.951, 3.549, 5.184], [3.434, 4.455, 7.093], [9.718, 8.455, 5.567], [8.378, 7.651, 6.102], [4.636, 3.155, 10.514], [2.102, 3.063, 10.091], [3.227, 8.516, 6.573], [2.221, 0.216, 12.382], [0.821, 5.857, 11.688], [3.961, 2.139, 12.846], [3.613, 6.975, 6.246], [5.294, 4.403, 12.724], [5.309, 6.549, 11.114], [6.135, 9.835, 6.176], [9.096, 6.014, 10.051], [0.512, 7.299, 9.012], [10.168, 9.745, 12.14], [0.296, 9.447, 7.773], [5.799, 5.492, 6.55], [4.978, 5.976, 12.606], [1.383, 9.517, 10.222], [1.796, 10.294, 22.256], [5.631, 8.549, 21.776], [7.095, 6.701, 20.122], [0.428, 10.298, 23.728], [7.57, 4.097, 15.209], [9.633, 1.544, 23.356], [1.795, 6.795, 22.254], [9.633, 8.543, 23.358], [8.405, 1.798, 18.682], [10.706, 9.008, 17.043], [1.247, 6.304, 17.805], [8.677, 6.421, 15.204], [5.676, 6.798, 23.735], [9.705, 4.69, 15.009], [8.488, 10.294, 23.784], [5.993, 5.093, 19.629], [2.908, 1.544, 21.972], [8.069, 3.024, 17.084], [4.33, 0.811, 19.269], [5.794, 8.448, 18.691], [0.428, 6.797, 23.729], [8.488, 3.295, 23.783], [4.38, 8.543, 23.36], [7.044, 6.795, 22.261], [6.394, 0.631, 14.576], [0.38, 5.05, 21.771], [8.838, 8.113, 16.425], [8.156, 1.545, 21.972], [1.919, 3.39, 19.978], [6.992, -0.182, 20.14], [4.762, 3.717, 17.049], [1.795, 3.295, 22.255], [7.8, 8.529, 19.375], [8.487, 6.794, 23.785], [5.676, 10.296, 23.733], [8.157, 5.046, 21.972], [0.918, 5.692, 14.924], [6.281, 1.524, 19.463], [8.158, 8.544, 21.972], [5.676, 3.296, 23.735], [4.38, 5.044, 23.361], [6.79, 3.307, 20.185], [1.243, 0.952, 17.944], [4.381, 1.543, 23.362], [4.88, 7.608, 17.148], [6.138, 1.917, 17.309], [0.381, 8.549, 21.772], [5.63, 5.049, 21.777], [1.865, 6.782, 20.134], [0.428, 3.296, 23.727], [3.235, 3.295, 23.783], [9.771, 9.563, 19.53], [1.709, 8.182, 12.548], [9.705, 0.373, 18.034], [9.213, 7.349, 18.367], [7.045, 10.294, 22.261], [6.733, 7.43, 16.346], [4.375, 6.229, 18.766], [5.106, 5.476, 16.019], [3.236, 10.294, 23.783], [2.555, 5.136, 19.116], [0.38, 1.549, 21.77], [2.909, 8.545, 21.968], [2.03, 10.243, 20.221], [9.632, 5.044, 23.357], [7.044, 3.295, 22.261], [5.629, 1.55, 21.777], [2.436, 1.485, 19.453], [3.77, 0.027, 14.516], [3.235, 6.794, 23.782], [0.709, 8.09, 18.956], [2.908, 5.045, 21.97], [3.098, 7.503, 15.973], [4.614, 9.708, 16.739], [4.973, 10.387, 12.092], [9.689, 0.479, 14.688], [5.988, 6.612, 13.688], [8.935, 9.373, 14.87], [4.042, 9.091, 19.931], [9.732, 4.05, 16.807], [0.878, 0.212, 14.844], [2.633, 8.643, 18.3], [4.373, 3.709, 19.017], [2.839, 4.518, 17.099], [9.161, 7.308, 12.291], [9.098, 1.373, 16.209], [8.677, 1.261, 13.146], [10.397, 2.984, 13.948], [2.095, 6.005, 16.228], [2.251, 9.792, 16.323], [9.534, 2.768, 12.47], [8.047, 9.592, 17.576], [6.943, 0.566, 12.908], [6.754, 5.876, 15.208], [5.112, 0.727, 15.937]]}, "notes_on_the_results": {"known_limit": "Where our DFT code holds a lanthanide's 4f shell in the core, it uses pslibrary's PAW files with an added f projector. That projector was set by agreement with VASP, so a repeat in VASP isn't wholly independent. "}, "run_times": ["melt and quench of 2 cells with the learned potential PET-MAD, 64 runs (167 atoms): 2,082 to 5,155 s each on 4 vCPUs (AMD EPYC, Intel Xeon).", "r²SCAN relaxation in our DFT code, 128 runs (167 atoms): 120 to 1,335 s each on 16 vCPUs (AMD EPYC, Intel Xeon).", "HSE06 single point in our DFT code, 4 runs (167 atoms): 457 to 1,070 s each on 16 vCPUs (AMD EPYC, Intel Xeon)."]}